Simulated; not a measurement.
{"formula": "Hf2Ni2AlSb", "space_group": "I-42d", "property": "electronic permittivity and Born charges", "method": {"name": "HSE06 perturbation theory, with the ions held, on the structure from r²SCAN", "program": "dft", "known_error": "In our tests of HSE06 on 19 crystals without moments, the electronic permittivity was typically 2% from the measured one, and at worst 35% too low."}, "notes": ["The structure's stability wasn't tested in HSE06.", "The values leave out spin–orbit coupling.", "The remaining notes are on the crystal's structure and ground state.", "In an intermetallic compound, boride, carbide or silicide of a transition metal, the gap in r²SCAN can be too wide as well as too narrow."], "caution": "Some of these results are doubtful; see the notes after them.", "values": {"electronic_permittivity": null, "refractive_index": null, "principal_refractive_indices": null, "birefringence": null, "reflectance_below_the_gap": null, "electronic_polarisability_Å3_per_formula_unit": null, "electronic_permittivity_tensor": null, "born_charges_e": null}, "structure": {"cell": {"a": 5.984, "c": 11.969}, "sites": [["Hf", "8c", 0, 0, 0.2436], ["Ni", "8d", 0.2467, 0.25, 0.125], ["Al", "4a", 0, 0, 0], ["Sb", "4b", 0, 0, 0.5]], "relaxed_in": "r²SCAN", "starting_structure": "a calculated one from the Open Quantum Materials Database"}, "ground_state": {"method": "r²SCAN", "program": "dft", "energy_above_hull_meV_per_atom": 0, "magnetic_order": "none"}, "notes_on_the_results": {"notes": ["Those differ slightly, which adds to the error of any difference between the runs, and can by itself fail a check.", "The numbers that follow are only as calculated, and are too unsure to count as results. The response to a field didn't converge with the k-points of our usual mesh, and no finer one was run.", "Electronic permittivity ε∞, with the ions held: 17.33 in the plane of a and b and 17.36 along c, with a mean of 17.34. Well below the gap and above the vibrations, the mean gives a refractive index of 4.164, and the birefringence is 0.004, with the higher index for a field along c.", "Born charges in e, as means over directions: Hf +2.80 (principal values +2.35, +2.81 and +3.23), Ni −3.59 (principal values −3.99, −3.59 and −3.18), Al +0.94, Sb +0.65.", "Where the gap without exact exchange is narrow or closed, as it is here, HSE06's electronic permittivity can be far off."]}, "run_times": {"this_property": ["HSE06 single point (12 atoms, 36 k-points): 26 s on 16 vCPUs (AMD EPYC).", "HSE06 DFPT permittivity and Born charges with their ground state (12 atoms, 36 k-points): 35 min on 16 vCPUs (AMD EPYC).", "r²SCAN DFPT permittivity and Born charges with their ground state (12 atoms, 36 k-points): 5.0 min on 4 vCPUs (AMD EPYC).", "r²SCAN DFPT permittivity and Born charges with their ground state (12 atoms, 200 k-points, further k-points of its own for the field's response): 44 s on 16 vCPUs (AMD EPYC).", "Together these used 10 vCPU-hours."]}}